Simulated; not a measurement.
{"material": "amorphous SiO₂/largely crystalline HfO₂ with an oxide layer of 50% B and 50% Ba, at 10.9×10¹⁴ cations/cm²", "family": "thinner and thicker dipole layers between amorphous silica and largely crystalline hafnia", "design": {"dopant": "B", "codopant": "Ba", "share": 50, "cations": 12}, "added_cations_1e14_per_cm2": {"B": 5.44, "Ba": 5.44}, "method": "Learned potentials made this structure. NEP89 quenched the two films, and PET-MAD relaxed them, and then, with every mass set to 25 u, melted the middle of the stack at 5000 K, held it at 3200 K for 4.5 ps, cooled it to 1400 K in 9 ps and then to 100 K, and relaxed it. r²SCAN at 500 eV (PAW, Γ point, dipole correction) then relaxed it for up to 12 steps, towards 0.12 eV/Å. Atoms tagged 0 stayed where the potentials put them, and those tagged 2 moved as one body. The undoped stacks' and crystalline oxides' values were calculated beforehand in the DFT code, with the same PAW files. A threshold shift is the vacuum step of a blank, which is the same stack with a layer of HfO₂, less this stack's. The blank's layer has as many cations as this one. What HSE06 adds to the blank is taken from a blank with eight. No cell was tested for whether bonds still join the silica to the hafnia.", "check_against_measurements": "At this dose the method failed its check. With La, Al and Y, mean shifts from the blank were 0.37 V off, where predicting no shift gives 0.29, though the three came out in the measured order. From the stack with no layer, which wasn't the check's zero, they were 0.20 V off. The measured values were interpolated or scaled from other doses, and the other elements and quantities are unchecked at this one. No measured shift was compared for B. No measured shift was compared for Ba.", "limits": "There is no silicon channel, gate metal or fixed charge, and the layer was put at the interface by hand. The potentials have no explicit long-range electrostatics. PET-MAD's energies favour large dipoles more than r²SCAN's do, so it probably exaggerates differences between layers. The slab's free faces can set its gap. The melt's height is fixed by an assumed volume for each oxide, which the added thickness mostly repeats.", "note": "This is one small glass. Its step scatters from glass to glass by 0.6 to 1.2 V, depending on the layer, so only the mean of many is a prediction. A state's shares are as the DFT code divides it among the atoms, and another division would give other shares.", "zero_of_the_shifts": "The blank only adds HfO₂ to HfO₂, which should shift nothing, yet its vacuum step lies 0.41 ± 0.05 V from that of the stack with no layer, for an unknown cause. So the zero of these shifts is unsure by about that much, and those from the blank were mostly more negative than the measured ones.", "threshold_shift_of_all_cells_V": {"mean": -1.171, "standard_error": 0.091, "cells": 126, "mean_from_the_stack_with_no_layer": -0.758}, "r2SCAN": {"vacuum_step_hafnia_less_silica_eV": 0.181, "slab_gap_eV": 4.044, "highest_filled_state_shares": {"O": 0.95, "Si": 0.0, "Hf": 0.04, "B": 0.0, "Ba": 0.0}, "lowest_empty_state_shares": {"O": 0.7, "Si": 0.23, "Hf": 0.01, "B": 0.0, "Ba": 0.05}, "threshold_shift_V": -1.975, "largest_force_left_eV_per_angstrom": 0.097, "dopants": {"B": {"effective_coordination_number": 2.92, "oxygen_bond_angstrom": 1.372, "share_of_its_oxygens_on_Si": 0.18, "share_of_its_oxygens_on_Hf": 0.59}, "Ba": {"effective_coordination_number": 5.59, "oxygen_bond_angstrom": 2.711, "share_of_its_oxygens_on_Si": 0.38, "share_of_its_oxygens_on_Hf": 0.58}}, "Si_O_Si_bridges": 44, "oxygens_on_one_Si": 8, "O_O_bonds": 0}, "structure_from_the_learned_potentials": {"cell_angstrom": [10.5, 10.5, 31.0], "elements": "O O O O O O O O O O Si O O Si O Si O Si Si Si O O Si O Si Si O O O O O O O O O Si Si Si Si O O O O Si Si Si Si O O O O O O Si O Si Si Si O Si Si O O O Si O O O O O O O O O Hf O O Hf O O O O Hf Hf O Hf Hf O O O O O O O Hf Hf Hf O O O Hf O O O O Hf O O O O O Hf Hf O O O O Hf O O O Hf Hf O O Hf Hf O O O Hf O Hf O O Hf Hf O Hf O Hf O O O B O B O B Ba B Ba O O O O O O O Ba B O O Ba O Ba O O Ba B O", "tags": "111111010110011001101100110001111110100000001100101011010100010101000000212212122222111121121111122112211112221212222211212122112222211111212211111111111111111111111111111", "positions_angstrom": [[9.704, 5.063, 11.382], [1.777, 4.899, 11.247], [9.454, 10.254, 11.115], [1.322, 0.449, 10.237], [0.559, 4.273, 13.504], [1.632, 3.902, 15.86], [4.453, 9.65, 7.022], [7.429, 1.042, 12.554], [8.537, 1.467, 6.574], [8.222, 7.065, 10.833], [1.238, 3.17, 14.529], [7.376, 3.233, 5.261], [0.946, 4.693, 7.263], [3.642, 2.801, 12.653], [5.618, 0.199, 10.883], [6.876, 3.673, 9.184], [5.668, 2.308, 6.786], [5.834, 0.676, 12.445], [1.568, 2.049, 10.52], [7.638, 4.477, 6.302], [7.474, 4.689, 10.243], [6.98, 2.111, 9.665], [7.037, 1.801, 6.046], [3.736, 7.984, 9.081], [7.115, 7.597, 11.912], [10.373, 10.3, 9.799], [4.227, 7.091, 6.675], [0.634, 2.072, 6.854], [2.06, 8.692, 7.156], [0.099, 1.975, 14.58], [2.662, 2.526, 13.917], [4.003, 5.927, 10.602], [7.674, 9.008, 12.433], [0.387, 2.67, 11.453], [6.925, 6.732, 13.275], [10.15, 5.696, 7.286], [6.546, 7.068, 14.881], [1.544, 3.213, 7.592], [5.978, 0.838, 9.433], [6.539, 0.26, 5.669], [0.088, 8.867, 8.988], [5.784, 6.479, 8.651], [7.687, 3.846, 7.8], [4.573, 2.698, 7.912], [3.096, 5.602, 11.913], [4.851, 7.042, 9.855], [0.469, 8.68, 7.406], [9.09, 5.178, 6.161], [5.739, 7.779, 11.016], [5.279, 3.87, 8.826], [2.738, 6.79, 12.882], [10.352, 9.984, 6.63], [2.986, 2.167, 11.302], [8.556, 10.338, 12.466], [9.738, 0.863, 8.761], [0.464, 4.244, 11.897], [5.798, 6.813, 7.044], [8.772, 5.674, 10.234], [4.536, 1.378, 8.868], [9.944, 0.983, 7.16], [3.575, 8.362, 7.492], [3.912, 4.384, 12.651], [6.461, 5.6, 6.215], [9.372, 0.122, 13.828], [6.073, 9.755, 6.885], [5.257, 10.075, 13.443], [9.519, 5.755, 8.78], [6.605, 8.215, 6.733], [3.15, 3.108, 7.251], [6.627, 10.364, 8.301], [1.504, 2.949, 9.18], [10.481, 7.232, 6.889], [4.694, 1.353, 23.922], [2.9, 10.447, 22.131], [1.191, 8.074, 25.312], [1.189, 9.328, 23.728], [8.395, 10.25, 19.818], [6.44, 5.49, 24.211], [4.295, 3.176, 19.525], [1.194, 6.602, 23.924], [6.44, 4.115, 25.681], [8.188, 9.33, 23.729], [9.941, 5.491, 24.211], [4.693, 2.822, 25.313], [0.921, 7.706, 19.938], [1.374, 4.017, 21.67], [9.983, 0.987, 20.159], [9.971, 4.984, 22.083], [8.191, 6.605, 23.921], [8.712, 2.49, 20.396], [2.954, 5.319, 22.033], [1.194, 4.077, 23.732], [6.398, 5.306, 22.007], [6.498, 10.416, 22.059], [2.702, 6.662, 19.95], [1.219, 9.029, 21.622], [2.771, 1.27, 20.44], [2.943, 1.675, 25.739], [2.941, 4.116, 25.69], [1.146, 5.26, 20.079], [7.988, 3.854, 21.616], [9.936, 1.676, 25.739], [2.943, 6.926, 25.739], [6.287, 2.8, 21.472], [9.911, 10.483, 22.025], [6.607, 6.562, 20.094], [1.279, 10.345, 20.169], [6.44, 9.366, 25.687], [8.192, 1.358, 23.913], [4.691, 6.605, 23.92], [3.1, 2.753, 21.824], [9.939, 0.24, 24.212], [4.712, 3.979, 21.617], [6.44, 6.924, 25.738], [9.941, 6.926, 25.737], [4.697, 9.329, 23.726], [4.688, 4.077, 23.73], [2.941, 0.24, 24.211], [4.46, 0.235, 20.118], [0.872, 2.344, 20.801], [1.19, 1.353, 23.928], [4.816, 9.308, 21.506], [4.693, 8.074, 25.311], [9.896, 7.875, 21.975], [2.941, 9.367, 25.68], [8.191, 2.824, 25.308], [5.287, 9.56, 15.568], [5.971, 0.894, 15.989], [8.191, 4.082, 23.726], [6.446, 1.673, 25.736], [8.19, 8.075, 25.312], [9.94, 4.118, 25.683], [6.443, 0.238, 24.211], [5.151, 8.128, 19.664], [5.07, 9.145, 17.526], [9.9, 6.454, 20.571], [8.149, 9.148, 21.537], [8.219, 5.217, 20.168], [1.191, 2.826, 25.316], [6.487, 7.94, 21.653], [2.942, 5.488, 24.216], [9.936, 9.367, 25.684], [3.037, 7.999, 21.408], [4.645, 5.425, 20.023], [4.125, 4.468, 19.06], [6.477, 3.878, 17.114], [0.155, 0.738, 13.892], [1.743, 0.492, 16.514], [6.656, 5.226, 17.043], [9.162, 8.962, 17.35], [1.235, 0.957, 17.724], [2.64, 6.588, 15.794], [3.189, 9.501, 15.381], [6.997, 5.716, 15.711], [7.19, 8.47, 15.454], [1.191, 0.206, 13.319], [3.4, 4.934, 18.067], [4.979, 7.422, 15.01], [8.369, 7.675, 19.858], [7.607, 2.625, 15.132], [1.963, 9.684, 16.021], [1.042, 8.714, 16.191], [2.178, 1.6, 18.483], [6.478, 1.486, 19.186], [3.28, 7.718, 18.311], [2.932, 9.265, 12.486], [5.098, 2.098, 12.81], [10.414, 0.825, 18.085], [3.726, 2.592, 16.677], [4.494, 8.356, 18.447], [6.578, 6.129, 18.064]]}, "structure_after_r2SCAN": {"cell_angstrom": [10.5, 10.5, 31.0], "elements": "O O O O O O O O O O Si O O Si O Si O Si Si Si O O Si O Si Si O O O O O O O O O Si Si Si Si O O O O Si Si Si Si O O O O O O Si O Si Si Si O Si Si O O O Si O O O O O O O O O Hf O O Hf O O O O Hf Hf O Hf Hf O O O O O O O Hf Hf Hf O O O Hf O O O O Hf O O O O O Hf Hf O O O O Hf O O O Hf Hf O O Hf Hf O O O Hf O Hf O O Hf Hf O Hf O Hf O O O B O B O B Ba B Ba O O O O O O O Ba B O O Ba O Ba O O Ba B O", "tags": "111111010110011001101100110001111110100000001100101011010100010101000000212212122222111121121111122112211112221212222211212122112222211111212211111111111111111111111111111", "positions_angstrom": [[9.773, 5.024, 11.366], [1.849, 4.763, 11.316], [9.491, 10.221, 11.091], [1.355, 0.426, 10.166], [0.531, 4.155, 13.54], [1.756, 3.717, 15.853], [4.453, 9.65, 7.022], [7.479, 0.918, 12.539], [8.537, 1.467, 6.574], [8.286, 7.066, 10.703], [1.301, 3.054, 14.515], [7.376, 3.233, 5.261], [0.946, 4.693, 7.263], [3.719, 2.68, 12.565], [5.66, 0.127, 10.841], [6.876, 3.673, 9.184], [5.668, 2.308, 6.786], [5.891, 0.514, 12.419], [1.6, 2.01, 10.495], [7.638, 4.477, 6.302], [7.508, 4.658, 10.252], [6.974, 2.112, 9.664], [7.037, 1.801, 6.046], [3.736, 7.984, 9.081], [7.188, 7.523, 11.81], [10.396, 10.297, 9.781], [4.227, 7.091, 6.675], [0.634, 2.072, 6.854], [2.06, 8.692, 7.156], [0.218, 1.812, 14.556], [2.692, 2.489, 13.791], [3.976, 5.93, 10.571], [7.764, 8.894, 12.401], [0.42, 2.597, 11.453], [7.079, 6.512, 13.055], [10.15, 5.696, 7.286], [6.78, 6.751, 14.683], [1.544, 3.213, 7.592], [5.978, 0.838, 9.433], [6.539, 0.26, 5.669], [0.088, 8.867, 8.988], [5.784, 6.479, 8.651], [7.687, 3.846, 7.8], [4.573, 2.698, 7.912], [3.2, 5.46, 11.916], [4.849, 7.034, 9.847], [0.469, 8.68, 7.406], [9.09, 5.178, 6.161], [5.775, 7.742, 10.986], [5.279, 3.87, 8.826], [2.858, 6.573, 12.966], [10.352, 9.984, 6.63], [3.05, 2.094, 11.208], [8.623, 10.23, 12.451], [9.738, 0.863, 8.761], [0.494, 4.164, 11.93], [5.798, 6.813, 7.044], [8.817, 5.631, 10.234], [4.536, 1.378, 8.868], [9.944, 0.983, 7.16], [3.575, 8.362, 7.492], [4.121, 4.233, 12.492], [6.461, 5.6, 6.215], [9.475, -0.0, 13.787], [6.073, 9.755, 6.885], [5.374, 9.822, 13.32], [9.519, 5.755, 8.78], [6.605, 8.215, 6.733], [3.15, 3.108, 7.251], [6.627, 10.364, 8.301], [1.504, 2.949, 9.18], [10.481, 7.232, 6.889], [5.114, 0.723, 23.588], [3.277, 9.822, 21.803], [1.612, 7.444, 24.978], [1.609, 8.698, 23.395], [8.776, 9.66, 19.51], [6.861, 4.86, 23.877], [4.796, 2.684, 19.114], [1.614, 5.973, 23.59], [6.86, 3.485, 25.348], [8.608, 8.7, 23.395], [10.361, 4.862, 23.878], [5.114, 2.193, 24.979], [1.339, 7.066, 19.604], [1.774, 3.395, 21.342], [10.347, 0.402, 19.87], [10.368, 4.36, 21.751], [8.611, 5.976, 23.588], [9.099, 1.917, 20.027], [3.367, 4.719, 21.646], [1.615, 3.447, 23.398], [6.832, 4.692, 21.703], [6.919, 9.815, 21.72], [3.089, 5.998, 19.647], [1.636, 8.397, 21.28], [3.114, 0.63, 20.153], [3.363, 1.045, 25.405], [3.361, 3.486, 25.356], [1.508, 4.606, 19.746], [8.404, 3.26, 21.278], [10.357, 1.046, 25.405], [3.363, 6.297, 25.406], [6.703, 2.199, 21.133], [10.309, 9.844, 21.699], [7.03, 6.017, 19.828], [1.64, 9.71, 19.81], [6.861, 8.737, 25.353], [8.612, 0.728, 23.579], [5.112, 5.975, 23.586], [3.532, 2.169, 21.416], [10.359, -0.39, 23.878], [5.155, 3.383, 21.276], [6.86, 6.294, 25.404], [10.361, 6.296, 25.404], [5.118, 8.699, 23.393], [5.109, 3.448, 23.397], [3.361, -0.389, 23.878], [4.827, -0.328, 19.829], [1.221, 1.655, 20.689], [1.611, 0.723, 23.595], [5.23, 8.719, 21.201], [5.113, 7.444, 24.977], [10.341, 7.233, 21.668], [3.362, 8.737, 25.346], [8.612, 2.194, 24.974], [5.554, 9.227, 15.41], [6.231, 0.55, 15.821], [8.612, 3.452, 23.392], [6.866, 1.043, 25.402], [8.611, 7.445, 24.979], [10.36, 3.488, 25.349], [6.864, -0.392, 23.877], [5.675, 7.668, 19.377], [5.381, 8.814, 17.343], [10.309, 5.833, 20.255], [8.574, 8.539, 21.235], [8.605, 4.63, 19.825], [1.612, 2.196, 24.982], [6.913, 7.324, 21.4], [3.362, 4.858, 23.882], [10.356, 8.738, 25.35], [3.471, 7.394, 21.063], [5.159, 4.898, 19.722], [4.601, 3.989, 18.767], [6.577, 3.592, 16.799], [0.275, 0.598, 13.837], [2.036, 0.179, 16.225], [6.917, 4.906, 16.74], [9.432, 8.397, 17.169], [1.518, 0.551, 17.461], [2.9, 6.276, 15.72], [3.45, 9.145, 15.163], [7.289, 5.368, 15.401], [7.436, 8.15, 15.238], [1.291, 0.074, 13.225], [3.703, 4.523, 17.936], [5.222, 7.076, 14.877], [8.806, 7.102, 19.577], [7.864, 2.36, 14.992], [2.224, 9.352, 15.79], [1.308, 8.388, 15.982], [2.452, 1.166, 18.26], [6.833, 0.847, 18.863], [3.734, 7.236, 18.119], [3.013, 9.035, 12.486], [5.106, 1.887, 12.825], [10.714, 0.345, 17.803], [3.983, 2.243, 16.453], [4.912, 7.916, 18.237], [6.995, 5.804, 17.746]]}, "run_times": ["melt and quench of 2 cells with the learned potential PET-MAD, 64 runs (171 atoms): 2,115 to 7,243 s each on 4 vCPUs (AMD EPYC, Intel Xeon).", "r²SCAN relaxation, 126 runs (171 atoms): 145 to 894 s each on 16 vCPUs (AMD EPYC, Intel Xeon).", "HSE06 single point, 4 runs (171 atoms): 556 to 896 s each on 16 vCPUs (AMD EPYC, Intel Xeon)."]}